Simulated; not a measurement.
{"guest": "C", "face": "δ-Ni₂Si(100)", "about": "C in place of Ni, from the face inwards. That bears on whether it gathers at the face of a growing film of Ni2Si, or is buried in it. The face was cut from the crystal with a = 5.02, b = 3.71, c = 7.04 Å, with Ni outermost.", "method": "Plane-wave PAW DFT in VASP 6.6.1, with its usual datasets at 450 eV. rev-vdW-DF2 made the structures, from the proposals of the learned potential PET-MAD. RPBE, BEEF-vdW and r²SCAN+rVV10 are single points on those, with all lengths scaled to each one's own lattice. The face is an ideal one, in a small cell with no other defect, and energies are electronic unless they say otherwise. The slab is Ni40Si20, 11.9 Å thick with its lowest 24 atoms held, in a cell of 0.52 nm² by 25.6 Å. Its k-mesh is 3×3 for structures and 4×5 shifted for energies, which are extrapolated from a Gaussian smearing of 0.2 eV, and have a dipole correction. The slab's runs have no spin, and each state was tested for a magnet from one start in rev-vdW-DF2. As the clean slab relaxed, an atom moved by 0.44 Å from the ideal cut. Against rev-vdW-DF2's, lengths are +1.2% in RPBE, +0.7% in BEEF-vdW, -0.9% in r²SCAN+rVV10. The guest is counted from CH4 less 2 H2, in the gas, and the atom that it replaces from ferromagnetic solid Ni, which needn't be in equilibrium with this compound.", "search": "One Ni atom was replaced in each of 4 of its planes, which belong to 2 unlike sublattices. Energies are compared within each. At each site, PET-MAD relaxed 32 starts up to 1.5 Å off the site, and DFT the lowest one or two that stayed within 2.4 Å of it and left the other atoms on theirs. Any structure in which whole planes of the film had slid was set aside, even if lower, since these values are for the unfaulted film. The guest may be lower between the atoms, on top of the face, or where a neighbour has filled the site, none of which is sought here, and nor is any barrier.", "known_errors": ["Our check against measurements, mostly quoted ones, had only lone atoms in pure metals, with no halogen and only two on a lattice site. It added the interstitials' zero-point energies. For the deepest H's energy against the enthalpy of solution in the bulk, in 14 cases (H), rev-vdW-DF2 was off by a mean 0.11 eV (24% of their mean size), and by 21% in the changes between them, which met our mark. The first figure is 42% in RPBE, 52% in BEEF-vdW and 23% in r²SCAN+rVV10. For the face's state against the deepest, beside the enthalpy of segregation, in 15 cases (C, S, Si and H), rev-vdW-DF2 was off by a mean 0.29 eV (23% of their mean size), and by 56% in the changes between them, which missed our mark. The first figure is 25% in RPBE, 25% in BEEF-vdW and 30% in r²SCAN+rVV10. Those on a lattice site were off by 0.70 eV (50%) and 0.75 eV (79%), against measurements that we had marked beforehand as weak.", "In random samples, the differences between a case's states and tops moved by a mean 0.01 eV (1% of their mean size) and at most 0.10 eV, in 174 cases, with two more k-points each way in rev-vdW-DF2. Lone atoms' formation energies then moved by a mean 0.01 eV (1% of their mean size) and at most 0.14 eV, in 171 cases. The Bader charges' grid wasn't tested.", "Our DFT code, a second code with its own datasets, differed on the energies between states and tops by a mean 0.02 eV (1% of their mean size) and at most 0.14 eV, in 122 cases, and in r²SCAN+rVV10 by a mean 0.02 eV (1% of their mean size) and at most 0.15 eV, in 122 cases. It didn't repeat the formation energies.", "On lattice sites, a larger slab moved those differences in rev-vdW-DF2 by a mean 0.11 eV (13% of their mean size) and at most 0.53 eV, in 18 cases, and the formation energies by a mean 0.09 eV (5% of their mean size) and at most 0.59 eV, in 20 cases.", "Between the atoms, a larger slab moved those differences in rev-vdW-DF2 by a mean 0.08 eV (4% of their mean size) and at most 0.37 eV, in 9 cases, and the formation energies by a mean 0.05 eV (4% of their mean size) and at most 0.20 eV, in 9 cases.", "With three times the starts, on the same potential, 1 of 119 states and 1 of 15 tops were new or over 0.05 eV lower."], "sites": [{"site_under_the_outermost_atoms_Å": 0.0, "sublattice": "A", "the_guest_lies": "beside or over the vacancy, rather than in it", "formation_energy_eV": {"rev-vdW-DF2": 3.01, "RPBE": 3.47, "BEEF-vdW": 3.26, "r²SCAN+rVV10": 3.19, "range": "0.46 eV, 14% of their mean size", "signs": "agree"}, "energy_over_that_at_4.4_Å_eV": {"rev-vdW-DF2": -1.65, "RPBE": -1.54, "BEEF-vdW": -1.71, "r²SCAN+rVV10": -1.9, "range": "0.36 eV, 21% of their mean size", "signs": "agree"}, "in_rev-vdW-DF2": {"move_off_the_site_Å": 0.94, "height_over_the_clean_face's_outermost_atoms_Å": -0.38, "nearest_neighbours_Å": {"Si": [1.88, 1.88], "Ni": [1.99, 2.02, 2.03]}, "bader_charge_e": -1.69, "largest_move_of_a_film_atom_Å": 0.69, "it_and_its_neighbours_Å": "C 0.00 0.00 -0.38; Si 0.89 -1.64 -0.22; Si -0.15 1.87 -0.51; Ni 1.91 0.41 -0.77; Ni 0.11 -0.49 -2.34; Ni -1.89 0.35 -1.04"}}, {"site_under_the_outermost_atoms_Å": 0.7, "sublattice": "B", "the_guest_lies": "beside or over the vacancy, rather than in it", "formation_energy_eV": {"rev-vdW-DF2": 3.65, "RPBE": 4.0, "BEEF-vdW": 3.81, "r²SCAN+rVV10": 3.87, "range": "0.35 eV, 9% of their mean size", "signs": "agree"}, "energy_over_that_at_3.8_Å_eV": {"rev-vdW-DF2": -0.26, "RPBE": -0.35, "BEEF-vdW": -0.43, "r²SCAN+rVV10": -0.33, "range": "0.17 eV, 50% of their mean size", "signs": "agree"}, "in_rev-vdW-DF2": {"move_off_the_site_Å": 0.83, "height_over_the_clean_face's_outermost_atoms_Å": -0.55, "nearest_neighbours_Å": {"Si": [1.89, 1.9], "Ni": [1.95, 1.97, 2.02]}, "bader_charge_e": -1.62, "largest_move_of_a_film_atom_Å": 1.0, "it_and_its_neighbours_Å": "C 0.00 0.00 -0.55; Si 0.56 -1.81 -0.67; Si -1.32 1.35 -0.31; Ni -1.57 -0.96 0.08; Ni 0.82 1.60 -1.37; Ni -0.79 -0.49 -2.35"}}, {"site_under_the_outermost_atoms_Å": 3.8, "sublattice": "B", "the_guest_lies": "beside or over the vacancy, rather than in it", "formation_energy_eV": {"rev-vdW-DF2": 3.91, "RPBE": 4.36, "BEEF-vdW": 4.24, "r²SCAN+rVV10": 4.19, "range": "0.45 eV, 11% of their mean size", "signs": "agree"}, "in_rev-vdW-DF2": {"move_off_the_site_Å": 2.09, "height_over_the_clean_face's_outermost_atoms_Å": -1.7, "nearest_neighbours_Å": {"Ni": [1.91, 1.98, 1.98, 1.99, 1.99], "Si": [2.05]}, "bader_charge_e": -1.0, "largest_move_of_a_film_atom_Å": 0.77, "it_and_its_neighbours_Å": "C 0.00 0.00 -1.70; Ni 1.67 0.88 -1.98; Ni -0.36 -1.79 -2.46; Ni -1.68 0.72 -2.46; Ni -0.23 1.72 -0.71; Ni 1.29 -1.16 -0.72; Si -0.88 -0.46 0.10"}}, {"site_under_the_outermost_atoms_Å": 4.4, "sublattice": "A", "the_guest_lies": "beside or over the vacancy, rather than in it", "formation_energy_eV": {"rev-vdW-DF2": 4.66, "RPBE": 5.01, "BEEF-vdW": 4.97, "r²SCAN+rVV10": 5.09, "range": "0.43 eV, 9% of their mean size", "signs": "agree"}, "in_rev-vdW-DF2": {"move_off_the_site_Å": 1.75, "height_over_the_clean_face's_outermost_atoms_Å": -2.83, "nearest_neighbours_Å": {"Si": [1.8], "Ni": [1.84, 1.89, 1.91, 1.91]}, "bader_charge_e": -1.25, "largest_move_of_a_film_atom_Å": 0.31, "it_and_its_neighbours_Å": "C 0.00 0.00 -2.83; Si 1.32 0.70 -3.84; Ni -1.38 -0.73 -1.86; Ni 0.73 0.39 -1.13; Ni 0.92 -1.67 -2.80; Ni -0.86 1.70 -2.81"}}], "doubts": ["Some of these results are doubtful; see the notes after them."], "notes_on_the_results": {"doubts": ["The clean slab may be a magnet, as its test with spin gave no usable energy."]}, "run_times": ["rev-vdW-DF2 single points on a crystal at several volumes in VASP, 2 runs (1 to 12 atoms): 356 to 1,033 s each on 16 vCPUs (AMD EPYC).", "RPBE single points on a crystal at several volumes in VASP, 2 runs (1 to 12 atoms): 41 to 621 s each on 16 vCPUs (AMD EPYC).", "BEEF-vdW single points on a crystal at several volumes in VASP, 2 runs (1 to 12 atoms): 380 to 1,097 s each on 16 vCPUs (AMD EPYC).", "r²SCAN+rVV10 single points on a crystal at several volumes in VASP, 2 runs (1 to 12 atoms): 106 to 1,146 s each on 16 vCPUs (AMD EPYC).", "a search with the learned potential PET-MAD, 5 runs (60 atoms): 59 to 95 s each on 16 vCPUs (AMD EPYC).", "rev-vdW-DF2 relaxation of a slab in VASP, with the learned potential PET-MAD choosing the steps, 9 runs (60 atoms): 628 to 1,343 s each on 16 vCPUs (AMD EPYC, Intel Xeon).", "rev-vdW-DF2 single point on a slab in VASP, with Bader's charges by critic2, 7 runs (60 atoms): 417 to 667 s each on 16 vCPUs (AMD EPYC, Intel Xeon).", "RPBE, BEEF-vdW and r²SCAN+rVV10 single points on a slab in VASP, 5 runs (60 atoms): 1,995 to 5,093 s each on 16 vCPUs (AMD EPYC, Intel Xeon).", "rev-vdW-DF2 test for spin in VASP, 5 runs (60 atoms): 5,057 to 8,066 s each on 16 vCPUs (AMD EPYC, Intel Xeon).", "rev-vdW-DF2 relaxation of a molecule, and its single points in four functionals, in VASP, 2 runs (2 to 5 atoms): 132 to 153 s each on 16 vCPUs (AMD EPYC)."]}